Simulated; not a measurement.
{"formula": "Cu2MgO4", "space_group": "I4_1/a", "property": "point defect", "of": {"defect": "Cu on Mg's site"}, "method": {"name": "HSE06 supercell at one k-point, with the atoms held where r²SCAN left them after a search in PBEsol, and corrected for its size", "program": "VASP 6.6.1, with our DFT code for the band gap and the permittivities, and pydefect 0.10.1 for the correction", "known_error": "This sort of defect wasn't checked systematically, but donors' levels deeper than 0.1 eV were 0.3 eV from measured ones on average, and anion vacancies' 0.5 eV."}, "notes": ["Charges from +3 to −1 were calculated, in a supercell of 84 atoms whose images lie 9.7 Å apart. There, at one mean-value k-point, away from Γ, VASP relaxed 21 defect structures with PBEsol, and then, with r²SCAN, the best at each charge that the defect held. A relaxation stops, often at its first step in the second functional, once it is predicted to gain under 4 meV more in the first or 8 meV in the second, and that gain is counted. One that runs out of steps may have up to 50 meV left. The size correction (after Kumagai and Oba) uses a static permittivity of 11 to 24 by axis.", "The remaining notes are on the crystal's structure and ground state.", "In our tests on oxides and fluorides of Cu or Ag that is beyond divalent, the gap in r²SCAN was typically 45 to 65% narrower than HSE06's, which may itself be too wide."], "caution": "Some of these results are doubtful; see the notes after them.", "values": {"stable_charges": null, "transition_levels": null}, "structure": {"origin_choice": 2, "cell": {"a": 5.368, "c": 9.313}, "sites": [["Cu", "8c", 0, 0, 0], ["Mg", "4b", 0, 0.25, 0.625], ["O", "16f", 0.1569, 0.0468, 0.8272]], "relaxed_in": "r²SCAN", "starting_structure": "a calculated one from the Materials Project"}, "ground_state": {"method": "r²SCAN", "program": "our DFT code", "energy_above_hull_meV_per_atom": 12, "magnetic_order": "none"}, "notes_on_the_results": {"notes": ["VASP then ran HSE06 on six of the defect's structures and on the perfect cell, with the atoms held. Those are the states that were stable in r²SCAN or might become so, with any other spin that lay lowest in PBEsol but that neither of the two could hold, and the hybrid hasn't tested any other charge. The valence-band top is the perfect cell's highest level, moved by r²SCAN's step from its k-point to the true top, and the gap of 2.1 eV is HSE06's by our DFT code.", "Its levels in HSE06 aren't settled, since not every run finished soundly.", "Counting from the valence-band top, the study from r²SCAN's energies, in the same gap, has (+3/+1) at 0.16 eV; (+1/0) at 1.17 eV.", "These further numbers aren't settled. Another state at a charge of +3 isn't counted, since a carrier is held only weakly or loosely, and a distortion that wasn't calculated might trap it. If it is counted, then by HSE06's own states, at +3, +2, +1 and 0, (+3/+1) lies 0.10 eV above the valence-band top, (+1/0) lies 0.38 eV above the valence-band top and the uncounted state at a charge of +3 misses being stable by 0.22 eV. The energy of so spread a hole depends on the cell. At its one k-point, the perfect crystal's highest filled level lies 0.07 eV below the valence-band top, and the hole gains up to 0.16 eV by exchange with itself.", "The remaining notes are on the crystal's structure and ground state.", "The crystal's relaxation moved far from the starting structure."]}, "run_times": {"this_property": ["Our DFT code, r²SCAN single point (14 atoms, 75 k-points): 6 s on 4 vCPUs (AMD EPYC).", "Our DFT code, HSE06 single point with band energies (14 atoms, 5×5×5 k-mesh, bands at 1 k-point): 52 s on 16 vCPUs (AMD EPYC).", "Our DFT code, r²SCAN single point with band energies (14 atoms, 128 k-points, bands at 4 k-points): 9 s on 4 vCPUs (AMD EPYC).", "Our DFT code, r²SCAN DFPT Γ-point phonons, permittivity and Born charges with their ground state (14 atoms, 6×6×6 k-mesh, further k-points of its own for the field's response): 41 s on 16 vCPUs (AMD EPYC).", "pydefect, finite-size charge corrections, 28 runs: 2 to 4 s each on 4 vCPUs (AMD EPYC), summing to 79 s.", "Its runs, timed or not, include those on the perfect crystal, and the semilocal search for the defect's structures."]}}